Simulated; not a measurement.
{"formula": "Eu3Bi4S9", "space_group": "Pnma", "property": "Bader charges", "method": {"name": "r²SCAN+rVV10, with Bader's analysis of the density", "program": "our DFT code", "known_error": "In our tests on over 100 crystals, our DFT code's and VASP's mean charges of an element differed by 0.01 e in the median, and by about 0.3 e at most, in perchlorates, where our DFT code's match a calculation with all the electrons."}, "notes": ["Sites are numbered by element in the order of the structure's list, and are given only where an element's atoms differ by 0.05 e or more.", "A Bader charge is not an oxidation state: in a salt it's usually smaller, and in an alloy it also counts how the atoms share the space.", "Our own script averages the atoms' charges, and gives any maximum of the density on a bond between two like atoms of a non-metal or metalloid to those atoms.", "The values leave out spin–orbit coupling.", "The remaining notes are on the crystal's structure and ground state.", "r²SCAN can make the volume of a compound of divalent Eu 5% too small."], "caution": "Some of these results are doubtful; see the notes after them.", "values": {"mean_charges_e": null}, "structure": {"cell": {"a": 16.599, "b": 4.067, "c": 23.831}, "sites": [["Eu", "4c", 0.0522, 0.25, 0.2318], ["Eu", "4c", 0.1226, 0.25, 0.0563], ["Eu", "4c", 0.321, 0.25, 0.1764], ["Bi", "4c", 0.0913, 0.25, 0.8975], ["Bi", "4c", 0.1649, 0.25, 0.5045], ["Bi", "4c", 0.2583, 0.25, 0.8238], ["Bi", "4c", 0.474, 0.25, 0.8922], ["S", "4c", 0.0472, 0.25, 0.7019], ["S", "4c", 0.1284, 0.25, 0.3461], ["S", "4c", 0.2504, 0.25, 0.9633], ["S", "4c", 0.2511, 0.25, 0.5926], ["S", "4c", 0.301, 0.25, 0.7223], ["S", "4c", 0.3596, 0.25, 0.3054], ["S", "4c", 0.431, 0.25, 0.069], ["S", "4c", 0.4388, 0.25, 0.4686], ["S", "4c", 0.4464, 0.25, 0.6378]], "relaxed_in": "r²SCAN+rVV10", "starting_structure": "a calculated one from the Open Quantum Materials Database"}, "ground_state": {"method": "r²SCAN+rVV10", "program": "our DFT code", "energy_above_hull_meV_per_atom": 39, "magnetic_order": "ferromagnetic", "kind_of_order_is_decided_in_this_method": false}, "notes_on_the_results": {"notes": ["A run for this analysis departs from the ground state's: a moment differs by 13.59 μB. So one of the two isn't converged, or they are in different states. For that reason its figures, which follow, don't count as the crystal's values.", "Bader charges, in e, as each element's mean: Eu +1.57, Bi +1.24 and S −1.08.", "Where an element's atoms differ, their charges by site are: S1 −1.12, S2 −1.06, S3 −0.99, S4 −1.11, S5 −1.11, S6 −1.06, S7 −1.04, S8 −1.04 and S9 −1.15.", "The atoms' regions have mean volumes, in Å³, of: Eu 20.0, Bi 23.1 and S 27.8.", "The remaining notes are on the crystal's structure and ground state.", "The magnetic order is undecided, since the lowest states are too close to rank with confidence.", "r²SCAN puts europium's filled 4f states too high, which often closes a gap, and then makes its magnetic order unreliable. In that functional the crystal's electrons nearly fill whole bands, so the real one may well be a semiconductor.", "Spin–orbit coupling takes the ground state's density of states at the Fermi level from 0.61 to 0.13 per eV per atom. So large a change may come from a sharp peak, and is then unreliable.", "r²SCAN+rVV10 can choose the wrong magnetic order in a metal."]}, "run_times": {"this_property": ["Our DFT code, r²SCAN+rVV10 single point with Bader charges, with its SCF unconverged (64 atoms, 72 k-points, spin-polarised): 2.3 h on 16 vCPUs (Intel Xeon).", "Our DFT code, r²SCAN+rVV10 single point with Bader charges (64 atoms, 72 k-points, spin-polarised): 4.8 h on 32 vCPUs (Intel Xeon).", "Together these used 190 vCPU-hours."]}}